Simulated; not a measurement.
{"formula": "La4ZrAs5", "space_group": "I4", "property": "plasma frequency and Fermi velocity", "method": {"name": "r²SCAN+rVV10", "program": "The DFT code and BoltzTraP2 26.3.1", "known_error": "In our tests on 28 metals, its plasma frequencies missed the measured ones by 13% in the median and were mostly too high, most of all in the magnets Fe and FeSn, at 1.7 and 2.6 times the measured."}, "notes": ["BoltzTraP2 interpolated the bands from 112 irreducible k-points. The sums over the Fermi surface are at 300 K, without spin–orbit coupling. The plasma frequency is Drude's, unscreened. All electrons are taken to have one mean free path λ, which isn't calculated. Correlations that make electrons heavier are left out."], "structure": {"cell": {"a": 9.491, "c": 6.039}, "sites": [["La", "8c", 0.0959, 0.2999, 0], ["Zr", "2a", 0, 0, 0.494], ["As", "2a", 0, 0, 0.0051], ["As", "8c", 0.0946, 0.2814, 0.4998]], "relaxed_in": "r²SCAN+rVV10", "starting_structure": "a calculated one from the Alexandria database"}, "values": {"plasma_frequency_eV": 2.72, "rms_fermi_velocity_1e5_m_per_s": 5.68, "resistivity_times_mean_free_path_1e-16_ohm_m2": 38.3, "lowest_plasma_frequency_eV": 2.62, "highest_plasma_frequency_eV": 2.89, "resistivity_times_mean_free_path_along_best_axis_1e-16_ohm_m2": 33.9, "resistivity_times_mean_free_path_along_worst_axis_1e-16_ohm_m2": 41.0}, "ground_state": {"method": "r²SCAN+rVV10", "program": "dft", "energy_above_hull_meV_per_atom": 56, "magnetic_order": "none"}, "notes_on_the_results": {"notes": ["The plasma frequency is 2.62 eV in the ab plane and 2.89 along c, with a root mean square of 2.72. On their own k-mesh, these sums have 0.24 states per eV and atom at the Fermi level.", "The resistivity times λ is 41.0 × 10⁻¹⁶ Ω m² in the ab plane and 33.9 along c, with a harmonic mean of 38.3."]}, "run_times": {"this_property": ["r²SCAN+rVV10 single point with band energies, 3 runs (10 atoms, 180 k-points): from 13 s (bands at 50 k-points) to 41 s (bands at 320 k-points) on 16 vCPUs (AMD EPYC), summing to 73 s.", "BoltzTraP2, band interpolation and Boltzmann transport, 2 runs (10 atoms, 5 bands): 4 s (50 irreducible k-points) and 4 s (112 irreducible k-points) on 4 vCPUs (AMD EPYC).", "Together these used 20 vCPU-minutes."]}}